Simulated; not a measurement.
{"formula": "Sc6IrZn5", "space_group": "Cmmm", "property": "relaxed structure and formation energy", "method": {"name": "r²SCAN", "program": "dft", "known_error": "On alloys and other crystals with few anions or none in our tests, it missed measured formation enthalpies by 0.05 eV per atom and volumes by 1.5% on average. Its competing phases and elements may have used any of our builds. Put on one zero, their energies agreed within 0.13 meV per atom in nine of ten, but about one magnetic run in fifty ended in another state."}, "notes": ["A learned potential took the relaxation's first steps, and DFT finished it. No distortion of lower symmetry was looked for, except any that an order of spins or orbitals brings, so the crystal may be unstable against one.", "The values with spin–orbit coupling rest on a further run, with no atom moved. All the others leave it out.", "The hull is built from a list of measured and predicted phases of these elements, in the same method. Most of those were relaxed by a learned potential and then loosely by DFT, which in a few left the potential's cell as it was.", "In our tests the cohesive energies of 22 transition metals missed by 0.4 eV per atom on average, and a compound carries its elements' errors in proportion.", "The states at the Fermi level are averaged over about 0.1 eV.", "A label such as Sc1 counts that element's sites, in the structure's order.", "The formation energy is relative to hcp Sc (ferromagnetic in r²SCAN, unlike the real metal; the moments lower that metal by about 40 meV per Sc atom), fcc Ir and hcp Zn.", "Our list of phases has no other structure of this formula, so none was compared."], "structure": {"cell": {"a": 4.657, "b": 13.949, "c": 6.676}, "sites": [["Sc", "4k", 0, 0, 0.242], ["Sc", "8n", 0, 0.3373, 0.2459], ["Ir", "2b", 0.5, 0, 0], ["Zn", "2c", 0.5, 0, 0.5], ["Zn", "4i", 0, 0.1693, 0], ["Zn", "4j", 0, 0.1678, 0.5]], "relaxed_in": "r²SCAN", "before_relaxation": {"source": "a calculated one from the Alexandria database", "space_group": "Cmmm", "cell": {"a": 4.688, "b": 14.029, "c": 6.714}, "sites": [["Sc", "4k", 0, 0, 0.2408], ["Sc", "8n", 0, 0.3378, 0.2452], ["Ir", "2b", 0.5, 0, 0], ["Zn", "2c", 0.5, 0, 0.5], ["Zn", "4i", 0, 0.171, 0], ["Zn", "4j", 0, 0.1678, 0.5]]}}, "values": {"formation_energy_eV_per_atom": -0.55, "energy_above_hull_meV_per_atom": 0, "cohesive_energy_eV_per_atom": 3.77, "band_gap_eV": 0.0, "states_at_fermi_level_per_eV_per_atom": 0.56, "unenhanced_sommerfeld_coefficient_mJ_per_K2_per_mol_of_atoms": 1.31, "density_g_per_cm3": 6.04, "volume_Å3_per_atom": 18.07, "magnetic_order": "none", "formation_energy_with_spin_orbit_eV_per_atom": -0.549, "band_gap_with_spin_orbit_eV": 0.0, "states_at_fermi_level_with_spin_orbit_per_eV_per_atom": 0.56, "dimensions_of_bonding": 3, "is_polar": false, "nearest_neighbours_Å": {"Sc–Ir": 2.8, "Sc–Zn": 2.83}, "neighbours": {"Sc1": "2 Ir at 2.83 Å, 6 Zn (2 at 2.86, 2 at 2.90 and 2 at 2.91 Å) and 6 Sc (1 at 3.23, 4 at 3.25 and 1 at 3.44 Å)", "Sc2": "1 Ir at 2.80 Å, 7 Zn at 2.83 to 2.91 Å and 6 Sc at 3.25 to 3.39 Å", "Ir": "8 Sc (4 at 2.80 and 4 at 2.83 Å) and 6 Zn (4 at 3.32 and 2 at 3.34 Å)", "Zn1": "8 Sc (4 at 2.83 and 4 at 2.90 Å), 4 Zn at 3.30 Å and 2 Ir at 3.34 Å", "Zn2": "8 Sc (4 at 2.85 and 4 at 2.86 Å), 4 Zn (2 at 3.24 and 2 at 3.34 Å) and 2 Ir at 3.32 Å", "Zn3": "8 Sc (4 at 2.88 and 4 at 2.91 Å) and 6 Zn (2 at 3.27, 2 at 3.30 and 2 at 3.34 Å)"}, "lowest_mixture_of_other_formulas": [{"formula": "Sc4IrZn3", "space_group": "P4/mmm", "share_of_atoms": 0.667, "formation_energy_eV_per_atom": -0.609, "structure_is_from": "Alexandria"}, {"formula": "ScZn", "space_group": "Pm-3m", "share_of_atoms": 0.333, "formation_energy_eV_per_atom": -0.407, "structure_is_from": "the Materials Project"}], "energy_above_that_mixture_meV_per_atom": -9}, "notes_on_the_results": {"notes": ["The relaxed crystal is itself among the listed phases, one from Alexandria.", "No lower state came from starting with parallel or opposed spins."]}, "run_times": {"relaxation_and_ground_state": ["The learned potential PET-MAD, first guess at the structure, which DFT may not use (12 atoms): 13 s on 4 vCPUs (AMD EPYC).", "r²SCAN single point, 8 runs (12 atoms): from 14 s (144 k-points, light settings) to 35 s (144 k-points, spin-polarised, light settings) on 4 vCPUs (AMD EPYC), summing to 3.3 min.", "r²SCAN single point, 4 runs: from 10 s (12 atoms, 432 k-points) to 20 s (24 atoms, 72 k-points, spin-polarised, light settings) on 16 vCPUs (AMD EPYC), summing to 61 s.", "r²SCAN relaxation (12 atoms, 200 k-points, 5 steps): 15 s on 16 vCPUs (AMD EPYC).", "r²SCAN single point with band energies (12 atoms, 192 k-points, bands at 188 k-points): 12 s on 16 vCPUs (AMD EPYC).", "r²SCAN single point with density of states (12 atoms, 135 k-points, 1,080-point k-mesh for the density of states): 11 s on 16 vCPUs (AMD EPYC).", "r²SCAN+SOC single point with density of states (12 atoms, 135 k-points, 1,080-point k-mesh for the density of states): 43 s on 16 vCPUs (AMD EPYC).", "Together these used 52 vCPU-minutes."]}}